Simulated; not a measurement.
{"formula": "Ca2AlMoO5", "space_group": "Cc", "property": "Bader charges", "method": {"name": "r²SCAN+U (U = 2.7 eV on Mo), with Bader's analysis of the density", "program": "our DFT code", "known_error": "In our tests on over 100 crystals, our DFT code's and VASP's mean charges of an element differed by 0.01 e in the median, and by about 0.3 e at most, in perchlorates, where our DFT code's match a calculation with all the electrons."}, "notes": ["Sites are numbered by element in the order of the structure's list, and are given only where an element's atoms differ by 0.05 e or more.", "A Bader charge is not an oxidation state: in a salt it's usually smaller, and in an alloy it also counts how the atoms share the space.", "Our own script averages the atoms' charges, and gives any maximum of the density on a bond between two like atoms of a non-metal or metalloid to those atoms.", "The remaining notes are on the crystal's structure and ground state.", "The gap in r²SCAN+U may be too narrow, but a U on Mo or W can also open a gap in a crystal that is really a metal.", "r²SCAN+U can choose the wrong magnetic order, or give one to a crystal that really has none."], "structure": {"cell": {"a": 15.267, "b": 5.768, "c": 5.623, "beta": 110.55}, "sites": [["Ca", "4a", 0, 0.2185, 0], ["Ca", "4a", 0.2289, 0.2735, 0.1368], ["Al", "4a", 0.361, 0.1756, 0.7741], ["Mo", "4a", 0.1134, 0.2518, 0.5696], ["O", "4a", 0.0904, 0.4465, 0.8533], ["O", "4a", 0.1356, 0.0514, 0.2872], ["O", "4a", 0.2621, 0.3399, 0.7515], ["O", "4a", 0.3588, 0.0733, 0.4658], ["O", "4a", 0.465, 0.3337, 0.8897]], "relaxed_in": "r²SCAN+U (U = 2.7 eV on Mo)", "starting_structure": "a calculated one from the Materials Project"}, "values": {"mean_charges_e": {"Ca": 1.58, "Al": 2.55, "Mo": 1.92, "O": -1.52}, "charges_of_unlike_sites_e": {"O1": -1.39, "O2": -1.39, "O3": -1.57, "O4": -1.7, "O5": -1.57}, "mean_basin_volumes_Å3": {"Ca": 12.1, "Al": 3.6, "Mo": 12.0, "O": 15.2}}, "ground_state": {"method": "r²SCAN+U", "program": "our DFT code", "energy_above_hull_meV_per_atom": 26, "magnetic_order": "antiferromagnetic"}, "run_times": {"this_property": ["Our DFT code, r²SCAN+U single point with Bader charges (18 atoms, 160 k-points, spin-polarised): 68 s on 16 vCPUs (AMD EPYC)."]}}